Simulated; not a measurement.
{"formula": "BaMn(PO4)2", "space_group": "C2/m", "property": "altermagnetism and spin splitting", "method": {"name": "r²SCAN+U (U = 1.7 eV on Mn)", "program": "dft", "known_error": "Its classing of a given order agreed with a second analysis for all 137 antiferromagnets in our tests, so it is as sure as the calculated order and structure."}, "notes": ["These values belong to the calculated collinear order, which may well not be the real one, and another order would have others.", "In the calculated order, spins are opposed in half of the Mn–Mn pairs at 4.74 Å and in all at 5.13 Å. The real crystal's pattern can be another.", "The remaining notes are on the crystal's structure and ground state.", "In our tests on oxides, the gap in r²SCAN with a U missed measured ones by 0.5 eV on average, and was about as often too wide as too narrow.", "r²SCAN+U can choose the wrong magnetic order, or give one to a crystal that really has none."], "structure": {"cell": {"a": 7.984, "b": 5.127, "c": 7.693, "beta": 95.08}, "sites": [["Ba", "2a", 0, 0, 0], ["Mn", "2c", 0, 0, 0.5], ["P", "4i", 0.3703, 0, 0.6955], ["O", "4i", 0.2313, 0, 0.5466], ["O", "4i", 0.3175, 0, 0.8798], ["O", "8j", 0.0172, 0.2546, 0.3227]], "relaxed_in": "r²SCAN+U (U = 1.7 eV on Mn)", "starting_structure": "a calculated one, made by putting other elements into a structure from the Materials Project or the Crystallography Open Database and relaxing it with the learned potential PET-OMat"}, "values": {"is_altermagnet": false, "largest_spin_moment_within_a_sphere_μB": 2.54}, "ground_state": {"method": "r²SCAN+U", "program": "dft", "energy_above_hull_meV_per_atom": 0, "magnetic_order": "antiferromagnetic"}, "notes_on_the_results": {"notes": ["It isn't an altermagnet, since a translation takes one spin's atoms to the other's, which makes the two spins' bands the same at every k-point. None of the orders that were searched is one."]}}